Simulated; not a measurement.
{"formula": "BaMn2(P2O7)2", "space_group": "P-1", "property": "orbital make-up of the electronic states", "method": {"name": "r²SCAN+U (U = 1.7 eV on Mn), with Löwdin's projections of the states", "program": "our DFT code", "known_error": "In our tests on eleven compounds of Cr to Ni, VASP's U, which acts on other orbitals than our DFT code's, gave the d states 1 to 9 points more of the valence edge, in one made the lowest empty state another band's, and moved the d states' centre up by up to 0.4 eV and the anion's p down by up to 0.6 in the five where those were compared, while another choice of orbitals often changes a share by 10 to 60% of itself."}, "notes": ["Our DFT code projects the states on free atoms' orbitals, made orthogonal by Löwdin's method, and our own script averages over energy, so counts and shares are approximate.", "A shell's centre is the mean energy of the middle 80% of its filled states, over all its element's atoms, and its marks are the means around their 10% and 90% points. Its count includes its share of the bonds, so a formally empty shell has one too.", "What a shell has below the lowest energy that is counted, as in the 2s bands of N, O and F, is left out, so its count can be short.", "Energies are from the valence-band top, and states are counted down to −12 eV, or −17 for Ba 5p. A shell may have gaps between its marks, so its centre is a mean and needn't be a level. Weight in a distant band can pull a mark far out, and the centre too.", "The U lowers the filled states of the shell that it acts on and raises the empty ones, so these figures depend on its size.", "The shares of the highest filled and the lowest empty state are means over any states that are degenerate with them. Those within 0.3 eV can differ, since a flatter band nearby can outweigh that state.", "The rest of the states lies in shells that aren't named, such as most elements' outer s, or in no orbital, as between the atoms. Most metals' empty p shells aren't projected on, so their neighbours' counts and shares take in part of that weight.", "The empty d shell of Ba is projected on for the shares, and not for the counts.", "The d shell of Ba is wide enough to take in part of the neighbours' states, so its weight in the filled states can be too high.", "These states are calculated without spin–orbit coupling, which would split Ba 5p.", "The remaining notes are on the crystal's structure and ground state.", "In our tests on oxides, the gap in r²SCAN with a U missed measured ones by 0.5 eV on average, and was about as often too wide as too narrow.", "r²SCAN+U can choose the wrong magnetic order, or give one to a crystal that really has none."], "caution": "The crystal's structure or ground state is in some doubt; see the notes after the results.", "structure": {"cell": {"a": 6.038, "b": 6.101, "c": 8.196, "alpha": 96.87, "beta": 100.2, "gamma": 105.08}, "sites": [["Ba", "1a", 0, 0, 0], ["Mn", "2i", 0.3798, 0.6918, 0.2324], ["P", "2i", 0.1764, 0.4697, 0.8028], ["P", "2i", 0.4797, 0.2448, 0.3356], ["O", "2i", 0.0726, 0.6872, 0.269], ["O", "2i", 0.2028, 0.647, 0.9546], ["O", "2i", 0.2558, 0.6036, 0.6566], ["O", "2i", 0.3164, 0.3664, 0.2372], ["O", "2i", 0.3288, 0.3059, 0.836], ["O", "2i", 0.4339, 0.0157, 0.2172], ["O", "2i", 0.4532, 0.2299, 0.5105]], "relaxed_in": "r²SCAN+U (U = 1.7 eV on Mn)", "starting_structure": "a guess, made by putting other elements into another crystal's structure, and relaxing or resizing it with learned potentials"}, "values": {"filled_shells": {"Ba 5p": {"electrons_per_atom": 6.0, "centre_eV": -11.0, "lower_mark_eV": -11.1, "upper_mark_eV": -9.8}, "Mn 3d": {"electrons_per_atom": 4.8, "centre_eV": -3.5, "lower_mark_eV": -6.3, "upper_mark_eV": -0.8}, "P 3p": {"electrons_per_atom": 1.1, "centre_eV": -5.85, "lower_mark_eV": -9.1, "upper_mark_eV": -2.6}, "O 2p": {"electrons_per_atom": 5.1, "centre_eV": -3.51, "lower_mark_eV": -7.3, "upper_mark_eV": -1.1}}, "shares_within_0.3_eV_of_the_valence_band_top_percent": {"O 2p": 53, "Mn 3d": 40, "P 3p": 1, "the rest": 6}, "shares_within_0.3_eV_of_the_conduction_band_bottom_percent": {"Mn 3d": 59, "O 2p": 30, "P 3p": 2, "the rest": 9}, "shares_of_the_highest_filled_state_percent": {"O 2p": 53, "Mn 3d": 39, "P 3p": 1, "the rest": 6}, "shares_of_the_lowest_empty_state_percent": {"Mn 3d": 61, "O 2p": 27, "P 3p": 2, "the rest": 10}}, "ground_state": {"method": "r²SCAN+U", "program": "our DFT code", "energy_above_hull_meV_per_atom": 0, "magnetic_order": "antiferromagnetic"}, "notes_on_the_results": {"notes": ["The highest energy at which Ba 5p holds most of the states is −10.87 eV, and the next band begins 0.45 eV above that.", "The remaining notes are on the crystal's structure and ground state.", "The electrons with a U may settle in several states, and this is the lowest that a search found in this cell."]}, "run_times": {"this_property": ["Our DFT code, r²SCAN+U single point with density of states, 2 runs (21 atoms, 100 k-points, 700-point k-mesh for the density of states, spin-polarised): 4.2 to 4.8 min each on 16 vCPUs (AMD EPYC).", "Of these, the runs added for the analysis of the shells (methods run: r²SCAN+U) used 67 vCPU-minutes.", "Of these, the runs added for the analysis of the band edges (methods run: r²SCAN+U) used 78 vCPU-minutes.", "A calculation may also rest on runs that weren't added for it."]}}